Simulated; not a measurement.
{"formula": "Pb2Nb2O3(SeO3)4", "space_group": "C2/c", "property": "an insulator's gap by GW with its levels iterated, and r²SCAN's screening held", "method": {"name": "evGW₀, starting from the crystal as relaxed in r²SCAN", "program": "VASP 6.6.1; our DFT code", "as_run": ["evGW₀, by VASP on top of our DFT code's G₀W₀, on the structure that r²SCAN relaxed in our DFT code, without spin–orbit coupling or phonons. The levels in G are iterated, while the orbitals and the screening stay r²SCAN's."], "by_quantity": ["band gap, least direct gap: evGW₀"], "in_general": "The quasiparticle levels are put back into the Green's function until they reproduce themselves, while the orbitals and the screening stay r²SCAN's. That suits s and p semiconductors, and fails where r²SCAN's bands are poor. Spin–orbit coupling and phonons are left out. On nine simple solids it missed measured gaps, with phonons' effect removed, by 0.1 eV on average and 0.4 at worst. Our DFT code calculates the first step and VASP the further cycles. Our own scripts extrapolate the first step in plane waves and k-points, add the cycles' change, and interpolate onto denser bands."}, "notes": ["evGW₀, by VASP on top of our DFT code's G₀W₀, on the structure that r²SCAN relaxed in our DFT code, without spin–orbit coupling or phonons. The levels in G are iterated, while the orbitals and the screening stay r²SCAN's."], "structure": {"cell": {"a": 26.686, "b": 7.062, "c": 7.706, "beta": 94.37}, "sites": [["Pb", "8f", 0.2033, 0.1111, 0.3125], ["Nb", "8f", 0.071, 0.492, 0.2385], ["Se", "8f", 0.0797, 0.0754, 0.5147], ["Se", "8f", 0.1888, 0.3911, 0.9384], ["O", "4e", 0, 0.4974, 0.25], ["O", "8f", 0.0747, 0.2286, 0.6891], ["O", "8f", 0.0754, 0.2236, 0.3363], ["O", "8f", 0.0753, 0.4259, 0.0149], ["O", "8f", 0.1407, 0.0221, 0.5307], ["O", "8f", 0.1485, 0.4957, 0.2866], ["O", "8f", 0.217, 0.2343, 0.813], ["O", "8f", 0.2339, 0.4373, 0.4515]], "relaxed_in": "r²SCAN", "starting_structure": "a measured one from the Crystallography Open Database"}, "values": {"band_gap_by_evGW₀_in_eV": 4.92, "least_direct_gap_by_evGW₀_in_eV": 4.96}, "notes_on_the_results": {"notes": ["Band gap by evGW₀: 4.92 eV, indirect, from a point near k = (0.47, 0.42, −0.15) to Γ. The least direct gap is 4.96 eV, at a point near k = (0.13, 0.37, −0.08). Other k-points, in another valley or along a flat band, lie so near an edge in energy that whether the gap is direct is too close to tell. Taken at face value, the valence band is 0.04 eV lower at a point near k = (0.5, 0.33, 0.33) than at a point near k = (0.47, 0.42, −0.15), and the conduction band is 0.01 eV higher at a point near k = (0, 0.28, 0.06) than at Γ. Here k is in the reciprocal axes of the conventional cell.", "Between the two edge states r²SCAN gives a gap of 3.06 eV, one step of GW from it gives 4.62 and evGW₀ gives 4.92.", "One step keeps only the share Z of the correction, 0.78 at the top and 0.78 at the bottom, and iterating the levels restores part of the rest.", "Convergence: the first step is our DFT code's, extrapolated in its k-mesh and basis, with a remainder that is fitted to higher cutoffs in small cells. What the cycles add to it is VASP's, on 4 k-points with the screening cut off at 100 eV. The numerical error is about ±0.10 eV, its largest part from the first step's extrapolations.", "Spin–orbit coupling narrows r²SCAN's gap by 0.03 eV, which isn't included."], "on_the_method": {"caveats": ["The numerical error is about ±0.10 eV, its largest part from the first step's extrapolations."], "uncertainty_of_the_calculation": {"band gap": "0.1 eV"}}}, "run_times": {"this_calculation": ["Our DFT code, G₀W₀@r²SCAN quasiparticle energies with their ground state, 3 runs (46 atoms): from 32 s (1 k-point, 1,993 bands, 105 eV screening cutoff) to 78 s (1 k-point, 3,709 bands, 165 eV screening cutoff) on 16 vCPUs, summing to 2.5 min.", "Our DFT code, G₀W₀@r²SCAN quasiparticle energies with their ground state, 2 runs (46 atoms): 52 s (9 k-points, 1,852 bands, 100 eV screening cutoff) and 2.4 min (1 k-point, 7,117 bands, 260 eV screening cutoff) on 60 vCPUs (AMD EPYC).", "Our DFT code, G₀W₀@r²SCAN quasiparticle energies with their ground state (46 atoms, 1 k-point, 1,852 bands, 100 eV screening cutoff): 33 s on 4 vCPUs (AMD EPYC).", "Our DFT code, r²SCAN single point with band energies, 2 runs (46 atoms, 15 k-points): 9 s (bands at 3 k-points) and 19 s (bands at 4 k-points) on 16 vCPUs.", "Our DFT code, r²SCAN+SOC single point with band energies (46 atoms, 15 k-points, with a search for the band edges over many further k-points): 64 s on 16 vCPUs (Intel Xeon)."]}}